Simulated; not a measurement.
{"formula": "BaRh2Cu", "space_group": "R-3m", "property": "orbital make-up of the electronic states", "method": {"name": "r²SCAN, with Löwdin's projections of the states", "program": "our DFT code", "known_error": "In our tests on 61 crystals, our DFT code and VASP agreed within 0.05 eV on a centre and 1 point on a share nine times in ten, but another choice of orbitals often changes a share by 10 to 60% of itself, and typically moves a centre by 0.1 eV, or by 0.3 for an early metal's d and 0.7 for a metal's p."}, "notes": ["Our DFT code projects the states on free atoms' orbitals, made orthogonal by Löwdin's method, and our own script averages over energy, so counts and shares are approximate.", "A shell's centre is the mean energy of the middle 80% of its filled states, over all its element's atoms, and its marks are the means around their 10% and 90% points. Its count includes its share of the bonds, so a formally empty shell has one too.", "Energies are from the Fermi level, and states are counted down to −12 eV, or −17 for Ba 5p. A shell may have gaps between its marks, so its centre is a mean and needn't be a level. Weight in a distant band can pull a mark far out, and the centre too.", "Densities of states are of both spins, and are converged to about 5%, except beside narrow peaks and in dips. Those at the Fermi level are averaged over about 0.1 eV, so beside a steep edge they take in its tail.", "The rest of the states lies in shells that aren't named, such as most elements' outer s, or in no orbital, as between the atoms. Most metals' empty p shells aren't projected on, so their neighbours' counts and shares take in part of that weight.", "The empty d shell of Ba is projected on for the shares, and not for the counts.", "The d shell of Ba is wide enough to take in part of the neighbours' states, so its weight at the Fermi level can be too high.", "These states are calculated without spin–orbit coupling, which would split Ba 5p."], "structure": {"cell": {"a": 4.378, "c": 16.408}, "sites": [["Ba", "3a", 0, 0, 0], ["Rh", "6c", 0, 0, 0.1792], ["Cu", "3b", 0, 0, 0.5]], "relaxed_in": "r²SCAN", "starting_structure": "a calculated one from the Alexandria database"}, "values": {"filled_shells": {"Ba 5p": {"electrons_per_atom": 6.0, "centre_eV": -13.35, "lower_mark_eV": -13.5, "upper_mark_eV": -13.1}, "Rh 4d": {"electrons_per_atom": 8.5, "centre_eV": -2.19, "lower_mark_eV": -4.3, "upper_mark_eV": -0.5}, "Cu 3d": {"electrons_per_atom": 9.7, "centre_eV": -2.59, "lower_mark_eV": -4.0, "upper_mark_eV": -1.4}}, "states_at_the_fermi_level_per_eV_per_atom": 0.9, "mean_states_per_eV_per_atom_in_ranges_from_the_fermi_level": {"−1.5 to 0 eV": 1.41, "−0.3 to 0 eV": 1.24, "0 to 0.3 eV": 0.6, "0 to 1.5 eV": 0.53}, "shares_at_the_fermi_level_percent": {"Rh 4d": 80, "Cu 3d": 7, "Ba 5d": 3, "the rest": 10}, "states_at_the_fermi_level_per_eV_per_atom_of_its_element": {"Ba 5d": 0.11, "Rh 4d": 1.45, "Cu 3d": 0.24}}, "ground_state": {"method": "r²SCAN", "program": "our DFT code", "energy_above_hull_meV_per_atom": 13, "magnetic_order": "none"}, "notes_on_the_results": {"notes": ["Within 1.5 eV of the Fermi level the density of states, per eV and atom and averaged over about 0.1 eV, is highest (2.11) at the lower end of that range. Within 1.5 eV of the Fermi level it is lowest (0.41) at +0.55 eV.", "The remaining notes are on the crystal's structure and ground state.", "The crystal lies 13 meV per atom above another structure of this formula, one from Alexandria in space group R3m."]}, "run_times": {"this_property": ["Our DFT code, r²SCAN single point with density of states, 2 runs (4 atoms, 10×10×10 k-mesh, 18×18×18 k-mesh for the density of states): 12 to 14 s each on 16 vCPUs.", "Of these, the runs added for the analysis of the shells (methods run: r²SCAN) used 3.2 vCPU-minutes.", "Of these, the runs added for the analysis of the Fermi level (methods run: r²SCAN) used 3.7 vCPU-minutes.", "A calculation may also rest on runs that weren't added for it."]}}